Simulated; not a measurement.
{"formula": "Ca2Mg3Pd", "space_group": "R-3m", "property": "optical response and colour of a metal", "method": {"name": "r²SCAN", "program": "dft", "known_error": "In our tests on 21 metals, its reflectance near 633 nm missed the measured one by 4 percentage points in the median, but by 19 to 28 in copper, TiN and AuAl₂, and in an earlier test by 38 in VN."}, "notes": ["The spectrum is that of independent particles, without local fields or spin–orbit coupling. The free electrons' damping isn't calculated, but taken as 0.1 eV. The transitions between bands are smeared by 0.1 eV, and their lifetimes, which would smooth peaks and dips, are left out.", "A reflectance is a flat surface's at normal incidence, and the colour is that of its mirror reflection in daylight. They and ε are means over polarisations. The film is free-standing and has that mean ε, and the sunlight is AM1.5G. The sphere is far smaller than the wavelength, and a value for a range is a mean over photon energy.", "The lowest plasmon is taken as the first energy at which ε₁ rises through zero with an ε₂ under 2, or under 5 if that zero is sharp. The strongest peak of energy loss can lie far higher. Over 8 eV ε₁ often grazes zero, so the plasmon can be many eV wide, and another zero could have counted. Its energy hasn't been tested against measurement."], "values": {"unscreened_plasma_energy_of_free_electrons_eV": 5.22, "least_unscreened_plasma_energy_over_polarisations_eV": 5.05, "polarisation_of_plasmon_and_onset": "none, as they are those of the mean ε", "lowest_plasmon_eV": 10.28, "interband_onset_eV": null, "reflectance_percent": {"450 nm": 59, "550 nm": 78, "633 nm": 80, "650 nm": 80}, "permittivity_at_633_nm": {"ε1": -13, "ε2": 6.3}, "interband_ε2": {"0.5 eV": 74, "0.75 eV": 52, "1 eV": 22, "1.25 eV": 18, "1.5 eV": 12, "2 eV": 5.8, "3 eV": 4.0, "5 eV": 2.7}, "plasmonic_quality_−ε1/ε2_at_633_nm": 2.0, "colour_CIELAB": {"L*": 90, "a*": -4, "b*": 14, "C*": 14}, "sunlight_absorbed_by_an_opaque_piece_percent": 22, "daylight_through_a_10_nm_film_percent": 51, "width_of_hyperbolic_range_eV": 0.0, "absorption_of_a_small_sphere_in_water_um2_per_um3": {"400 to 700 nm": 42, "700 to 1350 nm": 3.1}, "mean_interband_ε2_from_800_to_2500_nm": 34}, "structure": {"cell": {"a": 5.994, "c": 14.224}, "sites": [["Ca", "6c", 0, 0, 0.3728], ["Mg", "9d", 0.5, 0, 0.5], ["Pd", "3a", 0, 0, 0]], "relaxed_in": "r²SCAN", "starting_structure": "a calculated one from the Alexandria database"}, "ground_state": {"method": "r²SCAN", "program": "dft", "energy_above_hull_meV_per_atom": 81, "magnetic_order": "none"}, "notes_on_the_results": {"notes": ["The free electrons' plasma energy is 5.22 eV (5.3 across c and 5.1 along c). With the transitions between bands, the lowest plasmon lies at 10.28 eV, where the mean ε₁ rises through zero and ε₂, with the free electrons' part, is 0.59.", "The mean ε₂ of the transitions between bands is already over 1 at 0.3 eV, the lowest energy that is looked at, so no onset is given. A clear window, in which it stays under 1 just above the plasmon, is looked for only where the plasmon lies under 5 eV.", "The absorption of a small sphere of it in water has no strong, clear peak between 0.5 and 5 eV, but rises to 139 μm² per μm³ by 5 eV. The sphere's plasmon needs ε₁ near −3.5 and a small ε₂."]}, "run_times": {"this_property": ["r²SCAN single point with independent-particle optics (6 atoms, 432 k-points, 92 bands, k·p interpolation between the k-points): 65 s on 4 vCPUs (AMD EPYC)."]}}